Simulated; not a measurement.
{"formula": "FePd2Ag", "space_group": "P4/mmm", "property": "electric field gradients and quadrupole couplings", "method": {"name": "r²SCAN", "program": "our DFT code", "known_error": "In our tests on 74 crystals, none a known magnet or with a U, 83 quadrupole couplings lay typically 10% from the measured ones, but small ones can be far off, and in four salts with nearly degenerate d orbitals Fe's Mössbauer splittings were mostly 1.6 to 3 times too large."}, "notes": ["The gradients are for atoms at rest. Vzz is the tensor's principal value of largest size. A coupling is the size of eQVzz/h, for the isotope's tabulated quadrupole moment Q (Stone, IAEA, INDC(NDS)-0833, 2021).", "The gradient at Pd is what is left of large parts that cancel. In our repeats of gradients over 0.3 × 10²¹ V/m² that passed our other checks, our DFT code's and VASP's sizes differed by over a quarter at 3 of 36 sites of Pd and 12 of 55 of Pt.", "The gradients are those of the magnetic state, whose order, uneven filling of the orbitals or slight distortion can give a site a gradient or an asymmetry that the structure's symmetry forbids. Where it makes a site's atoms differ, the largest is given. An NQR line leaves out the hyperfine field of that order, which would split it.", "The remaining notes are on the crystal's structure and ground state.", "r²SCAN can give a metal moments that are too large, or that the real one lacks, and can choose the wrong order."], "caution": "Some of these results are doubtful; see the notes after them.", "values": {"sites": {"Fe": {"Vzz_1e21_V_per_m2": 0.27, "asymmetry": 0.0}, "Pd": {"Vzz_1e21_V_per_m2": 0.14, "asymmetry": 0.0, "Vzz_axis": "along c", "isotope": "105Pd", "quadrupole_coupling_size_MHz": 2.2, "highest_NQR_line_MHz": 0.661}, "Ag": {"Vzz_1e21_V_per_m2": -0.35, "asymmetry": 0.0}}}, "structure": {"cell": {"a": 2.907, "c": 7.122}, "sites": [["Fe", "1a", 0, 0, 0], ["Pd", "2h", 0.5, 0.5, 0.2223], ["Ag", "1b", 0, 0, 0.5]], "relaxed_in": "r²SCAN", "starting_structure": "a calculated one from the Alexandria database"}, "ground_state": {"method": "r²SCAN", "program": "our DFT code", "energy_above_hull_meV_per_atom": 0, "magnetic_order": "ferromagnetic"}, "notes_on_the_results": {"notes": ["At Pd, a coarser mesh of k-points changes the gradient by 6%.", "By Löwdin's projections, Pd's d orbitals hold 9.42 electrons, and dxy + dx²−y² − (dxz + dyz)/2 − dz² is −0.02, with z along the axis of Vzz. These counts move charge from anions to cations, so they compare only between sites with like neighbours, and to about 0.03 electron. A positive imbalance makes Vzz more positive, but uneven p orbitals, which aren't counted, often outweigh it.", "At Fe and Ag, a coarser mesh of k-points may change the gradient by up to a quarter, or by 0.04 × 10²¹ V/m² where it is small."]}, "run_times": {"this_property": ["Our DFT code, r²SCAN single point with electric field gradients, 2 runs (4 atoms, spin-polarised): 33 s (6,272 k-points) and 74 s (15,884 k-points) on 16 vCPUs (AMD EPYC).", "Our DFT code, r²SCAN single point (4 atoms, 4,096 k-points, spin-polarised): 92 s on 4 vCPUs (AMD EPYC).", "Together these used 35 vCPU-minutes."]}}